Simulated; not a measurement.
{"material": "amorphous BaO on monolayer WS₂", "family": "amorphous insulators on monolayer channels", "design": {"channel": "WS2", "host": "Ba", "guest": null, "share": 0.4, "nitrogen": 0}, "what": "one periodic stack of amorphous BaO and monolayer WS₂, with two interfaces", "formula": "Ba49W12H8O53S24", "method": "A stack is periodic, with one perfect trigonal prismatic sheet of 12 formula units between the two faces of a film of the insulator. The film was melted and quenched alone by the learned potential PET-MAD, with every mass set to 25 u, and four hydrogens on each face, which extra anions balance (two H₂O in an oxide). Restraints kept it within 21 Å, the anions apart, and each hydrogen on an anion near its face. That potential, with D3's dispersion, laid the sheet on the film and set the stack's height. Then r²SCAN+rVV10 relaxed its atoms for up to about eight steps at Γ, and r²SCAN at one other k-point lined up the sheet and the film's middle by the potentials at their atoms. The insulator's edges are medians over 6 cells of the glass alone, which PET-MAD quenched and r²SCAN relaxed. They are from PBE0 with 1/ε∞ of exact exchange, in one snapshot of PET-MAD's zero-point and 300 K vibrations. The sheet is cut from the 2H crystal, as r²SCAN+rVV10 relaxes that. Its edges are the free sheet's in HSE06, each moved as spin–orbit coupling moves r²SCAN's. The code is our DFT code, but for the crystal, the spin–orbit shifts and the glass's ε∞, which are VASP's.", "check_against_measurements": {"summary": "This method failed its check, against 20 barriers for holes by photoemission on MoS₂ and WS₂ of one or more layers. A change of insulator was 1.31 eV off (root mean square), where 0.5 was allowed and predicting no change gives 1.28. The values were 1.0 eV off, and the worst, one each of TiO₂ and ZnO, 2.5 eV. Three changes of channel on silica were 0.95 eV off, against 0.57. Six conduction edges by internal photoemission were from 0.4 eV too low to 1.4 eV too high. These figures are from before hydrogen was tethered to the anions in the melt. The channel's gap, which the barrier for electrons subtracts, is unchecked, as are the density, the permittivity and the bonds.", "properties": {}}, "caveats": ["The barriers rest on the dipoles of the film's faces, which the potential and the assumed amount of hydrogen set, and the standard errors leave that out. The potential feels no long-range field, and nothing keeps a film unpolarised. So a stack's barriers are for the film's middle, between faces whose own can differ by 2 eV. An insulator that is grown on a sheet may meet it quite differently, and its screening of the sheet's gap isn't included.", "A stack has a gap if r²SCAN gives it over 0.3 eV at its one k-point. The others are averaged in, and the mean is unsound if they are the majority.", "By our own rule, a cell is partly crystallised if its cations' strongest Bragg peak is over half a perfect crystal's. Glassy ones have 0.15 to 0.4 of it, and some lie between.", "The hybrid's gaps of these glasses can miss those of real films by about 2 eV either way. Silica's is 9.9 eV against a measured 8.9 (Afanas'ev and Stesmans, 2000).", "The quick quench leaves defects in some films, such as molecules of water, or silicon with under four anions."], "this_stack": {"electron_barrier_ev": null, "hole_barrier_ev": null, "r2scan_gap_at_one_k_point_ev": 0.106}, "mean_of_all_stacks": {"electron_barrier_ev": null, "hole_barrier_ev": null, "percent_with_a_gap": 14.286}, "partly_crystallised": false, "strongest_bragg_peak_of_the_cations": 0.224, "closest_pair_across_without_hydrogen": {"atoms": "S–O", "angstrom": 3.12}, "hydrogens_on_no_anion": 0, "quench_ps": 15.6, "structure_from_learned_potential": {"lattice_angstrom": [[10.97, 0.0, 0.0], [-5.485, 9.5, 0.0], [0.0, 0.0, 29.369]], "sites_fractional": [["W", 0.1621, 0.6602, 0.0519], ["S", 0.8278, 0.3265, 0.9991], ["S", 0.8271, 0.3256, 0.1037], ["W", 0.331, 0.9951, 0.0511], ["S", 0.9951, 0.6591, 0.9985], ["S", 0.9961, 0.6611, 0.1045], ["W", 0.1627, 0.1612, 0.0508], ["S", 0.8281, 0.8255, 0.9975], ["S", 0.8296, 0.8282, 0.1042], ["W", 0.3288, 0.4928, 0.052], ["S", 0.9952, 0.1609, 0.9977], ["S", 0.995, 0.1589, 0.104], ["W", 0.4971, 0.8275, 0.0518], ["S", 0.1635, 0.4947, 0.9989], ["S", 0.1622, 0.4939, 0.1052], ["W", 0.4952, 0.326, 0.0515], ["S", 0.1626, 0.9925, 0.9979], ["S", 0.1623, 0.9933, 0.103], ["W", 0.6626, 0.6602, 0.0515], ["S", 0.3301, 0.3279, 0.998], ["S", 0.3279, 0.3256, 0.1046], ["W", 0.8283, 0.9931, 0.0507], ["S", 0.4949, 0.6592, 0.999], ["S", 0.4964, 0.6607, 0.1049], ["W", 0.6599, 0.158, 0.0513], ["S", 0.3307, 0.8275, 0.9991], ["S", 0.3296, 0.828, 0.1043], ["W", 0.8287, 0.4945, 0.0517], ["S", 0.4957, 0.1606, 0.9977], ["S", 0.4951, 0.1599, 0.1049], ["W", 0.9943, 0.8257, 0.0509], ["S", 0.6619, 0.4932, 0.9983], ["S", 0.6616, 0.4935, 0.1047], ["W", 0.9963, 0.3269, 0.0516], ["S", 0.6613, 0.993, 0.9978], ["S", 0.6636, 0.9939, 0.1044], ["Ba", 0.9914, 0.4213, 0.898], ["O", 0.3558, 0.8427, 0.807], ["O", 0.6729, 0.4068, 0.5368], ["O", 0.5633, 0.6797, 0.804], ["Ba", 0.2987, 0.9644, 0.5032], ["Ba", 0.6964, 0.5488, 0.2281], ["Ba", 0.5129, 0.1147, 0.2556], ["O", 0.7428, 0.2533, 0.8669], ["O", 0.338, 0.2301, 0.4724], ["Ba", 0.0904, 0.7226, 0.5963], ["Ba", 0.0931, 0.4166, 0.6617], ["Ba", 0.8372, 0.1403, 0.4278], ["O", 0.2424, 0.1135, 0.8173], ["Ba", 0.6736, 0.0092, 0.8358], ["Ba", 0.1223, 0.1365, 0.8868], ["O", 0.4724, 0.6064, 0.5354], ["O", 0.9149, 0.0247, 0.8373], ["Ba", 0.1239, 0.7917, 0.8366], ["O", 0.1817, 0.3724, 0.8629], ["O", 0.0312, 0.3033, 0.4939], ["O", 0.5149, 0.6216, 0.2576], ["O", 0.2606, 0.6887, 0.6647], ["Ba", 0.2867, 0.6155, 0.3387], ["Ba", 0.7914, 0.3648, 0.3353], ["Ba", 0.3899, 0.0017, 0.6321], ["Ba", 0.6242, 0.9204, 0.5335], ["Ba", 0.4288, 0.3507, 0.5565], ["O", 0.6292, 0.9828, 0.2172], ["O", 0.8128, 0.6485, 0.3106], ["Ba", 0.6932, 0.656, 0.723], ["O", 0.023, 0.2138, 0.2321], ["Ba", 0.2111, 0.3542, 0.4278], ["Ba", 0.2922, 0.3874, 0.2513], ["O", 0.4154, 0.2701, 0.2116], ["Ba", 0.3506, 0.6495, 0.8621], ["O", 0.9988, 0.4731, 0.5925], ["O", 0.6423, 0.1785, 0.6258], ["O", 0.5475, 0.3715, 0.7446], ["Ba", 0.7591, 0.7367, 0.8553], ["Ba", 0.5833, 0.2986, 0.4515], ["Ba", 0.5513, 0.6841, 0.4479], ["O", 0.4159, 0.8632, 0.2965], ["O", 0.9177, 0.4332, 0.7082], ["Ba", 0.3767, 0.7441, 0.2165], ["Ba", 0.9948, 0.9822, 0.6348], ["O", 0.2786, 0.4508, 0.7454], ["O", 0.0598, 0.736, 0.5073], ["Ba", 0.8945, 0.823, 0.3861], ["O", 0.0387, 0.5369, 0.8201], ["O", 0.7261, 0.5736, 0.4299], ["O", 0.0236, 0.1601, 0.6968], ["Ba", 0.224, 0.5717, 0.5242], ["Ba", 0.9526, 0.3785, 0.2088], ["O", 0.5899, 0.0643, 0.4711], ["O", 0.1408, 0.8231, 0.3763], ["Ba", 0.4179, 0.3978, 0.8132], ["Ba", 0.8176, 0.274, 0.5518], ["Ba", 0.2532, 0.0997, 0.3644], ["O", 0.2921, 0.6376, 0.4413], ["Ba", 0.3283, 0.29, 0.6944], ["O", 0.6319, 0.8278, 0.6879], ["O", 0.1616, 0.5473, 0.258], ["O", 0.8607, 0.0431, 0.5767], ["Ba", 0.0524, 0.6153, 0.4273], ["O", 0.0976, 0.0165, 0.2946], ["Ba", 0.0688, 0.7071, 0.7181], ["Ba", 0.0309, 0.0033, 0.7626], ["O", 0.2946, 0.374, 0.3393], ["Ba", 0.4953, 0.9604, 0.3763], ["O", 0.5686, 0.7378, 0.3651], ["O", 0.643, 0.4565, 0.865], ["Ba", 0.0484, 0.333, 0.7822], ["Ba", 0.8012, 0.66, 0.5127], ["O", 0.0337, 0.094, 0.4028], ["O", 0.7432, 0.0944, 0.3432], ["O", 0.9025, 0.736, 0.7804], ["Ba", 0.0832, 0.7699, 0.2858], ["O", 0.7876, 0.8874, 0.4748], ["Ba", 0.4759, 0.6854, 0.623], ["Ba", 0.0903, 0.0374, 0.2103], ["O", 0.6862, 0.1351, 0.7635], ["Ba", 0.6812, 0.8674, 0.2901], ["O", 0.2205, 0.0538, 0.5797], ["O", 0.5322, 0.2225, 0.3627], ["O", 0.9071, 0.7168, 0.6582], ["O", 0.7471, 0.3545, 0.2525], ["O", 0.5899, 0.8028, 0.8999], ["O", 0.012, 0.3985, 0.3794], ["Ba", 0.7734, 0.4002, 0.7852], ["Ba", 0.0317, 0.0768, 0.5116], ["O", 0.3639, 0.8379, 0.5637], ["Ba", 0.4239, 0.0811, 0.7683], ["O", 0.4915, 0.4633, 0.6387], ["Ba", 0.7266, 0.4303, 0.6449], ["O", 0.2724, 0.9208, 0.2121], ["Ba", 0.5712, 0.5097, 0.3456], ["Ba", 0.0078, 0.2014, 0.3197], ["O", 0.2399, 0.9967, 0.7056], ["O", 0.163, 0.6901, 0.9084], ["O", 0.9386, 0.7554, 0.207], ["Ba", 0.7575, 0.0971, 0.6867], ["Ba", 0.4105, 0.7211, 0.7417], ["H", 0.4318, 0.2539, 0.1806], ["H", 0.9779, 0.7451, 0.1789], ["H", 0.6868, 0.011, 0.1903], ["H", 0.265, 0.9216, 0.1795], ["H", 0.1975, 0.7345, 0.9374], ["H", 0.6268, 0.436, 0.8971], ["H", 0.595, 0.8238, 0.9318], ["H", 0.6869, 0.2967, 0.8739]]}, "structure_after_r2scan": {"lattice_angstrom": [[10.97, 0.0, 0.0], [-5.485, 9.5, 0.0], [0.0, 0.0, 29.369]], "sites_fractional": [["W", 0.1744, 0.6754, 0.0519], ["S", 0.8408, 0.3419, 0.9986], ["S", 0.8401, 0.341, 0.1041], ["W", 0.3427, 0.0091, 0.0518], ["S", 0.0075, 0.6748, 0.9985], ["S", 0.0084, 0.6748, 0.1054], ["W", 0.1747, 0.1757, 0.0514], ["S", 0.8413, 0.841, 0.9984], ["S", 0.842, 0.8427, 0.1055], ["W", 0.3418, 0.508, 0.0524], ["S", 0.008, 0.1754, 0.9978], ["S", 0.0082, 0.1748, 0.1052], ["W", 0.5098, 0.8415, 0.0522], ["S", 0.1766, 0.5096, 0.9989], ["S", 0.1744, 0.5085, 0.1057], ["W", 0.5077, 0.3413, 0.0519], ["S", 0.1747, 0.0076, 0.9983], ["S", 0.1752, 0.0088, 0.1046], ["W", 0.6747, 0.6752, 0.0521], ["S", 0.342, 0.3426, 0.9983], ["S", 0.3406, 0.3408, 0.1054], ["W", 0.8418, 0.0088, 0.0515], ["S", 0.5074, 0.6736, 0.9989], ["S", 0.5084, 0.6748, 0.1061], ["W", 0.6736, 0.1736, 0.0516], ["S", 0.3438, 0.8425, 0.9993], ["S", 0.3425, 0.8419, 0.1052], ["W", 0.8418, 0.5098, 0.0518], ["S", 0.5079, 0.1753, 0.9982], ["S", 0.5085, 0.1748, 0.1054], ["W", 0.0075, 0.8406, 0.052], ["S", 0.6744, 0.5088, 0.9985], ["S", 0.6746, 0.5081, 0.1054], ["W", 0.0087, 0.3415, 0.0517], ["S", 0.6746, 0.0082, 0.9984], ["S", 0.6762, 0.009, 0.1053], ["Ba", 0.0172, 0.4398, 0.8941], ["O", 0.3921, 0.8601, 0.8136], ["O", 0.6623, 0.3861, 0.5345], ["O", 0.5741, 0.6864, 0.807], ["Ba", 0.2883, 0.9562, 0.5031], ["Ba", 0.6875, 0.5448, 0.2301], ["Ba", 0.4857, 0.1, 0.2602], ["O", 0.7658, 0.2662, 0.8687], ["O", 0.3167, 0.2096, 0.4717], ["Ba", 0.0732, 0.7141, 0.5894], ["Ba", 0.1082, 0.4241, 0.6608], ["Ba", 0.8164, 0.1276, 0.4289], ["O", 0.2577, 0.121, 0.8167], ["Ba", 0.6906, 0.0207, 0.8354], ["Ba", 0.1389, 0.1448, 0.8837], ["O", 0.4784, 0.6005, 0.535], ["O", 0.9362, 0.0409, 0.834], ["Ba", 0.1488, 0.8036, 0.832], ["O", 0.2054, 0.3867, 0.8641], ["O", 0.0123, 0.2806, 0.4932], ["O", 0.4925, 0.6047, 0.2532], ["O", 0.2745, 0.6957, 0.6663], ["Ba", 0.254, 0.5932, 0.3409], ["Ba", 0.77, 0.3474, 0.3361], ["Ba", 0.3822, 0.9796, 0.6332], ["Ba", 0.6064, 0.9064, 0.5306], ["Ba", 0.418, 0.3296, 0.5575], ["O", 0.6003, 0.9698, 0.2151], ["O", 0.7894, 0.6343, 0.3095], ["Ba", 0.7031, 0.6589, 0.721], ["O", 0.987, 0.1909, 0.2309], ["Ba", 0.1897, 0.34, 0.4283], ["Ba", 0.27, 0.3738, 0.2514], ["O", 0.3718, 0.2326, 0.2107], ["Ba", 0.385, 0.6712, 0.8678], ["O", 0.0072, 0.4654, 0.5896], ["O", 0.6365, 0.1668, 0.6275], ["O", 0.5651, 0.3767, 0.7426], ["Ba", 0.7833, 0.7493, 0.8514], ["Ba", 0.5645, 0.2849, 0.4501], ["Ba", 0.5262, 0.6717, 0.4451], ["O", 0.3871, 0.843, 0.2961], ["O", 0.9276, 0.4318, 0.7072], ["Ba", 0.3538, 0.7308, 0.2186], ["Ba", 0.9908, 0.9797, 0.6307], ["O", 0.297, 0.453, 0.7443], ["O", 0.0289, 0.7508, 0.5056], ["Ba", 0.8665, 0.8052, 0.3878], ["O", 0.0617, 0.5484, 0.8181], ["O", 0.6864, 0.5526, 0.4272], ["O", 0.0374, 0.1661, 0.6934], ["Ba", 0.2222, 0.5498, 0.5271], ["Ba", 0.9317, 0.3705, 0.211], ["O", 0.5583, 0.0387, 0.4655], ["O", 0.1136, 0.8037, 0.3771], ["Ba", 0.4353, 0.4086, 0.8116], ["Ba", 0.816, 0.2601, 0.5531], ["Ba", 0.2306, 0.084, 0.3662], ["O", 0.2653, 0.6169, 0.4426], ["Ba", 0.3379, 0.2864, 0.6938], ["O", 0.635, 0.8287, 0.6897], ["O", 0.1373, 0.5292, 0.2586], ["O", 0.8433, 0.0169, 0.5726], ["Ba", 0.033, 0.6048, 0.4325], ["O", 0.0781, 0.0016, 0.2939], ["Ba", 0.0744, 0.7095, 0.7138], ["Ba", 0.0483, 0.011, 0.7591], ["O", 0.2673, 0.356, 0.3383], ["Ba", 0.4708, 0.9429, 0.3782], ["O", 0.5351, 0.718, 0.363], ["O", 0.6676, 0.4688, 0.8638], ["Ba", 0.0648, 0.3385, 0.7805], ["Ba", 0.7614, 0.6422, 0.5133], ["O", 0.0124, 0.0805, 0.4016], ["O", 0.7181, 0.0792, 0.3436], ["O", 0.9175, 0.744, 0.778], ["Ba", 0.0639, 0.7557, 0.2898], ["O", 0.7645, 0.8744, 0.469], ["Ba", 0.4851, 0.6839, 0.6233], ["Ba", 0.0648, 0.0189, 0.212], ["O", 0.7057, 0.1474, 0.7647], ["Ba", 0.6499, 0.8505, 0.2915], ["O", 0.2216, 0.0456, 0.5815], ["O", 0.5075, 0.2084, 0.3592], ["O", 0.9062, 0.714, 0.6558], ["O", 0.7196, 0.3369, 0.2521], ["O", 0.6291, 0.8205, 0.9051], ["O", 0.9899, 0.3864, 0.3797], ["Ba", 0.7916, 0.4102, 0.7837], ["Ba", 0.014, 0.0463, 0.5061], ["O", 0.3444, 0.8137, 0.5614], ["Ba", 0.4445, 0.0918, 0.7692], ["O", 0.4946, 0.4594, 0.6372], ["Ba", 0.7234, 0.4208, 0.6458], ["O", 0.2402, 0.8968, 0.2088], ["Ba", 0.5441, 0.4885, 0.3447], ["Ba", 0.9835, 0.1823, 0.3208], ["O", 0.2527, 0.993, 0.7102], ["O", 0.1746, 0.7094, 0.9089], ["O", 0.9306, 0.7307, 0.2036], ["Ba", 0.7657, 0.1006, 0.6873], ["Ba", 0.4183, 0.7253, 0.7438], ["H", 0.4152, 0.2418, 0.1814], ["H", 0.021, 0.7512, 0.1915], ["H", 0.6965, 0.0289, 0.2055], ["H", 0.2882, 0.9557, 0.1828], ["H", 0.2147, 0.7756, 0.9335], ["H", 0.6464, 0.4476, 0.8956], ["H", 0.6637, 0.8762, 0.9323], ["H", 0.7137, 0.3153, 0.8733]]}, "definitions": "The barrier for holes is the channel's valence edge less the insulator's, and that for electrons is the insulator's conduction edge less the channel's. By our own rule, the glass's valence edge passes over one filled level for every 20 anions, which in oxides usually puts it 0.2 to 0.7 eV under the highest, and with nitrogen can put it further. Its conduction edge passes over up to as many empty levels that are spread over fewer than ten atoms.", "notes_on_the_results": {"why_null": "Most of this design's stacks have no gap, so charge can cross their interfaces and pin the line-up. The mean barriers are left null, as are those of each stack with no gap."}, "run_times": ["r²SCAN and HSE06 on the channel in our DFT code, 2 runs (3 to 12 atoms): 22 to 28 s each on 16 vCPUs (AMD EPYC, Intel Xeon).", "melt, quench and vibrations of the glass with PET-MAD, 6 runs (88 atoms): 935 to 1,506 s each on 4 vCPUs (AMD EPYC).", "r²SCAN relaxation of the glass in our DFT code, 6 runs (88 atoms): 201 to 2,735 s each on 16 vCPUs (AMD EPYC, Intel Xeon).", "levels of the glass in our DFT code, once with HSE06 and twice with dielectric-dependent PBE0, 6 runs (88 atoms): 299 to 526 s each on 16 vCPUs (AMD EPYC, Intel Xeon).", "melt and quench of the film with PET-MAD, 16 runs (110 atoms): 584 to 1,701 s each on 4 vCPUs (AMD EPYC, Intel Xeon).", "relaxation of the sheet on the film with PET-MAD and D3, 16 runs (146 atoms): 166 to 616 s each on 4 vCPUs (AMD EPYC).", "r²SCAN+rVV10 relaxation of the stack in our DFT code, 14 runs (146 atoms): 94 to 377 s each on 16 vCPUs (AMD EPYC, Intel Xeon).", "r²SCAN+rVV10 relaxation of the stack in our DFT code, with no result as it stopped with an error, 4 runs: 171 to 316 s each on 16 vCPUs (Intel Xeon)."]}